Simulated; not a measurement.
{"property": "XPS core-level shifts at a defect", "host": "4H-SiC", "formula": "SiC", "space_group": "P6_3mc", "defect": "Cl on a site of C", "symbol": "Cl_C(+3)", "charge": 3, "series": ["Core-level shifts of the host's atoms around a guest on a site of C in 4H-SiC"], "method": "Every value is calculated by DFT, and not measured, in the plane-wave PAW program VASP 6.6.1. The cell has 160 sites, on a lattice from r²SCAN in our DFT code, with one mean-value k-point, a cutoff of 410 eV and the PAW files C, Cl_GW and Si_GW. The start is the lowest state of this charge in an earlier search of many sites, shapes and spins, in r²SCAN and HSE06. Its relaxation is in the meta-GGA r²SCAN, as a closed shell. That state's bonds, charges and core levels are used to choose at most three atoms, within 5.5 Å of the defect. On that structure, r²SCAN, the screened hybrid HSE06 and the GGA PBEsol give each one's binding energy as the difference of two total energies (ΔSCF), without and with a whole core hole. Its electron leaves the cell, the valence electrons relax, and the atoms and the other core electrons are held. The hole has no spin, and there is no spin–orbit coupling. Such an energy holds a constant of the PAW file, so only its shift is given, from a reference in the same supercell. Our own code aligns each cell with the perfect one by its far atoms' core levels, and takes out the potential of a charged defect's images, as Kumagai and Oba's point charges (Phys. Rev. B 89, 195205) in the crystal's calculated static permittivity. Bader charges are from critic2, with the smooth valence density summed in the whole density's basins, so they can differ from all-electron ones. The warm-ups start from neutral atoms' density, which in a charged cell draws a harmless warning from VASP's mixer (BRMIX).", "definitions": "A positive shift is to a higher binding energy. It's that between two peaks of one sample, with one Fermi level, in the limit of few defects. A defect that moves the Fermi level also moves all the peaks together, which isn't counted. A charged defect's own potential is counted, with no screening by free carriers or by a nearby defect of the other sign. The initial-state part is from the Kohn–Sham core level in the ground state, and the screening part is the rest, which is negative where the electrons screen the hole better than at the reference. The final state is the one that an SCF with a closed shell reached, and there are no satellites, widths or intensities. Few atoms lie beside a dilute defect, so a shift doesn't show that its peak could be seen. A small v is a vacancy.", "lab_check": "This method missed its lab check, whose mark was a mean miss of 25%. On 36 shifts of a host's atom with one or two known bonds changed, r²SCAN's mean miss was 0.63 eV, or 56% of the measured shifts' mean size (59% in HSE06 and 52% in PBEsol). Of the 34 that were measured at 0.3 eV or more, it gave 33 the right sign and 1 almost no shift, but it gave the smaller shift of Si–H in silicon the wrong sign. All are lines of O, C, Si, Ge or As, so no metal's line was checked, and none was measured at a lone defect in a bulk crystal. They are of the same bond at a surface, at an interface or in a film, where its strain, screening and charge differ. Our shift was too large in 13 of the 14 where our defect was charged (mostly O–H), and too small in 15 of the 22 where it was neutral. On 6 shifts between two forms of a guest, mostly in heavily doped or implanted samples, r²SCAN's mean miss was 2.55 eV (89%), with every sign right. Most of that miss is from two shifts in SiO₂ between forms of opposite charge, which it made about 2.5 times too large.", "known_error": "In our tests in r²SCAN, a cell about twice as large moved 35 shifts at 16 charged defects by a mean 0.02 eV (1.5% of their mean size) and at most 0.08, and 12 shifts at 6 neutral ones by a mean 0.04 eV (6%) and at most 0.15, at a deep defect in silicon. A cutoff of 600 eV with harder PAW files for the light elements moved 20 shifts by a mean 0.01 eV (0.7%). Like atoms' core levels in the perfect cells differ by up to 0.04 eV, and mostly by under 0.01, so a shift of under 0.1 eV means little. Searching 61 defects again, with three times the random moves, found a lower state at 7 of their 183 stable charges (4%).", "notes": ["Cl's own line isn't given, as this defect is the reference for Cl's other forms in this crystal.", "In our tests on a few gas molecules, the frozen core of this PAW file for Si made Si 2p shifts about 10% larger than all-electron ΔSCF's in PySCF with bonds to F or Cl, and about 20% with bonds to O."], "lines": [{"line": "Si 2p", "atom": "Si5", "which": "the Si whose bonds the defect changes most, or one of several such, which is on or near a site of its own, 2.4 Å from the nearest part of the defect", "neighbours_in_r²SCAN": "3 C at 1.82 Å and 1 Cl at 2.38 Å", "Bader_charge_in_r²SCAN_e": 2.71, "against": "the line of Si on the same kind of site in the perfect crystal", "shift_eV": {"r²SCAN": 2.1, "HSE06": 2.18, "PBEsol": 2.0}, "shift_from_the_mean_line_of_all_its_sites_eV": {"r²SCAN": 2.09, "HSE06": 2.16, "PBEsol": 1.98}, "agreement_between_methods": "The three methods agree on the sign. They span 0.18 eV, or 9% of their mean size.", "parts_in_r²SCAN_eV": {"initial_state": 2.07, "screening": 0.03}, "alignment_and_images_included_in_r²SCAN_eV": 1.04, "reference_sites_in_r²SCAN": [{"is_this_atom's": true, "share": 0.5, "neighbours": "4 C at 1.88 to 1.89 Å", "Bader_charge_e": 2.74, "shift_from_the_mean_eV": -0.02}, {"share": 0.5, "neighbours": "4 C at 1.89 to 1.90 Å", "Bader_charge_e": 2.73, "shift_from_the_mean_eV": 0.02}]}, {"line": "C 1s", "atom": "C16", "which": "of the C at and around the defect, the one with the largest initial-state shift, which is on or near a site of its own, 3.2 Å from the nearest part of the defect", "neighbours_in_r²SCAN": "4 Si at 1.82 to 1.91 Å", "Bader_charge_in_r²SCAN_e": -2.72, "against": "the line of C on the same kind of site in the perfect crystal", "shift_eV": {"r²SCAN": 1.38, "HSE06": 1.39, "PBEsol": 1.33}, "shift_from_the_mean_line_of_all_its_sites_eV": {"r²SCAN": 1.35, "HSE06": 1.36, "PBEsol": 1.3}, "agreement_between_methods": "The three methods agree on the sign. They span 0.06 eV, or 4% of their mean size.", "parts_in_r²SCAN_eV": {"initial_state": 1.39, "screening": -0.01}, "alignment_and_images_included_in_r²SCAN_eV": 1.01, "reference_sites_in_r²SCAN": [{"is_this_atom's": true, "share": 0.5, "neighbours": "4 Si at 1.88 to 1.90 Å", "Bader_charge_e": -2.73, "shift_from_the_mean_eV": -0.03}, {"share": 0.5, "neighbours": "4 Si at 1.89 Å", "Bader_charge_e": -2.73, "shift_from_the_mean_eV": 0.03}]}], "structure_in_r²SCAN": {"shape": "One Cl lies on a 4-fold site of C, with 4 Si at 2.28 to 2.38 Å. The site of C that holds Cl is of kind 2 of 2, which has 4 Si at 1.89 Å in the perfect crystal.", "largest_force_eV_per_Å": 0.02, "triplet_above_the_closed_shell_at_this_structure_and_k_point_eV": 2.44, "nearest_and_most_shifted_atoms": {"columns": "atom, x, y and z (Å from the defect's middle), Bader charge (e), and initial-state shift (eV; C 1s and Si 2p) from its own site in the perfect crystal, or for one of the defect's own atoms from its reference", "rows": ["Cl1 0.000 0.000 0.000 -0.92 –", "Si2 -1.848 1.062 0.808 +2.71 +2.03", "Si3 -0.003 -2.133 0.808 +2.70 +2.03", "Si4 1.850 1.067 0.809 +2.70 +2.02", "Si5 -0.002 0.000 -2.376 +2.71 +2.07", "C6 1.567 -0.905 -2.493 -2.73 +1.33", "C7 -0.002 1.811 -2.494 -2.74 +1.33", "C8 -1.572 -0.906 -2.492 -2.74 +1.33", "C9 -1.547 2.686 0.048 -2.72 +1.38", "C10 1.553 -2.683 0.048 -2.72 +1.38", "C11 1.547 2.689 0.048 -2.72 +1.38", "C12 3.104 -0.006 0.048 -2.72 +1.38", "C13 -3.106 -0.007 0.048 -2.72 +1.39", "C14 -1.558 -2.687 0.048 -2.72 +1.39", "C15 1.557 0.897 2.600 -2.72 +1.39", "C16 -1.557 0.897 2.600 -2.72 +1.39", "C17 -0.001 -1.799 2.600 -2.72 +1.39", "Si18 -0.001 -0.001 3.202 +2.74 +1.40"]}, "primitive_cell_Å": ["3.0779 0.0000 0.0000", "-1.5390 2.6655 0.0000", "0.0000 0.0000 10.0772"], "supercell_matrix": [[0, 4, 0], [2, -1, -1], [-5, -2, 0]], "nearest_image_Å": 12.3}, "run_times": ["r²SCAN relaxation in VASP, with core levels and a triplet's single point (160 atoms): 345 s on 16 vCPUs (AMD EPYC).", "r²SCAN relaxation of the perfect cell in VASP, with core levels and Bader charges (160 atoms): 369 s on 16 vCPUs (AMD EPYC).", "r²SCAN single point in VASP, and its Bader charges in critic2, 2 runs (160 atoms): 228 to 294 s each on 16 vCPUs (AMD EPYC).", "r²SCAN single points without a core hole and with each, in VASP, from a semilocal warm-up, 3 runs (160 atoms): 379 to 752 s each on 16 vCPUs (AMD EPYC).", "HSE06 single point without a core hole, in VASP, from a semilocal warm-up, 2 runs (160 atoms): 651 to 722 s each on 16 vCPUs (AMD EPYC).", "HSE06 single point with a core hole, in VASP, from a semilocal warm-up, 6 runs (160 atoms): 397 to 755 s each on 16 vCPUs (AMD EPYC).", "PBEsol single points without a core hole and with each, in VASP, from a semilocal warm-up, 3 runs (160 atoms): 191 to 249 s each on 16 vCPUs (AMD EPYC).", "PBEsol single point without a core hole, in VASP, from a semilocal warm-up (160 atoms): 72 s on 16 vCPUs (AMD EPYC)."]}